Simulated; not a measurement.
{"formula": "LaNiAg", "space_group": "Cmcm", "property": "Bader charges", "method": {"name": "r²SCAN, with Bader's analysis of the density", "program": "our DFT code", "known_error": "In our tests on over 100 crystals, our DFT code's and VASP's mean charges of an element differed by 0.01 e in the median, and by about 0.3 e at most, in perchlorates, where our DFT code's match a calculation with all the electrons."}, "notes": ["A Bader charge is not an oxidation state: in a salt it's usually smaller, and in an alloy it also counts how the atoms share the space.", "Our own script averages the atoms' charges, and gives any maximum of the density on a bond between two like atoms of a non-metal or metalloid to those atoms.", "Electrons between the atoms, as in an electride, count as an atom's unless the density has a maximum there."], "structure": {"cell": {"a": 3.832, "b": 17.043, "c": 3.904}, "sites": [["La", "4c", 0, 0.1019, 0.25], ["Ni", "4c", 0, 0.4582, 0.25], ["Ag", "4c", 0, 0.2898, 0.25]], "relaxed_in": "r²SCAN", "starting_structure": "a calculated one from the Alexandria database"}, "values": {"mean_charges_e": {"La": 1.35, "Ni": -0.82, "Ag": -0.53}, "mean_basin_volumes_Å3": {"La": 21.9, "Ni": 17.9, "Ag": 24.0}}, "ground_state": {"method": "r²SCAN", "program": "our DFT code", "energy_above_hull_meV_per_atom": 19, "magnetic_order": "none"}, "run_times": {"this_property": ["Our DFT code, r²SCAN single point with Bader charges (6 atoms, 720 k-points): 31 s on 4 vCPUs (AMD EPYC)."]}}